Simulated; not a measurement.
{"formula": "MgGa2V3O8", "space_group": "C2/m", "property": "magnetic ground state among collinear orders", "method": {"name": "r²SCAN+U (U = 1 eV on V)", "program": "dft", "known_error": "On oxides and halides with a U in our tests, it told rightly whether a magnet has a net moment or is an antiferromagnet in 158 of 184, missed measured ordered moments by 0.3 μB on average, and gave an order to 10 of 11 that really have none. Its competing phases and elements may have used one too. Put on one zero, their energies agreed within 0.13 meV per atom in nine of ten, but about one magnetic run in fifty ended in another state."}, "notes": ["The moments are spins alone, and a site's is that within a sphere whose radius is about 0.4 of its atom's shortest bond.", "A label such as V2 counts that element's sites, in the structure's order."], "caution": "Some of these results are doubtful; see the notes after them.", "values": {"magnetic_order": "antiferromagnetic", "kind_of_order_is_decided_in_this_method": true, "net_moment_μB_per_formula_unit": 0.0, "site_moments_μB": {"V2": [1.84, -1.84], "V1": [1.48, -1.48]}, "list_of_orders": [{"order": "the ground state's order (spins opposed in half of the V–V pairs at 2.93 Å, all at 5.04 Å, none at 5.12 Å and half at 5.14 Å)", "energy_meV_per_magnetic_atom": -35}, {"order": "spins opposed in half of the V–V pairs at 2.93 Å, all at 5.04 Å, all at 5.12 Å and half at 5.14 Å", "energy_meV_per_magnetic_atom": -33}, {"order": "spins opposed in half of the V–V pairs at 2.93 Å, none at 5.04 Å, none at 5.12 Å and half at 5.14 Å", "energy_meV_per_magnetic_atom": -32}, {"order": "spins opposed in half of the V–V pairs at 2.93 Å, none at 5.04 Å, all at 5.12 Å and half at 5.14 Å", "energy_meV_per_magnetic_atom": -30}, {"order": "parallel spins", "energy_meV_per_magnetic_atom": 0}, {"order": "spins opposed in all of the V–V pairs at 2.93 Å, none at 5.04 Å, all at 5.12 Å and half at 5.14 Å", "energy_meV_per_magnetic_atom": 26}]}, "structure": {"cell": {"a": 10.276, "b": 5.799, "c": 5.936, "beta": 124.58}, "sites": [["Mg", "2a", 0, 0, 0], ["Ga", "4i", 0.3736, 0, 0.1289], ["V", "2c", 0, 0, 0.5], ["V", "4f", 0.25, 0.25, 0.5], ["O", "4i", 0.2423, 0, 0.2501], ["O", "4i", 0.2465, 0, 0.7441], ["O", "8j", 0.0027, 0.2396, 0.2597]], "relaxed_in": "r²SCAN+U (U = 1 eV on V)", "starting_structure": "a guess, made by putting other elements into another crystal's structure, and relaxing or resizing it with learned potentials"}, "ground_state": {"method": "r²SCAN+U", "program": "dft", "energy_above_hull_meV_per_atom": 1}, "notes_on_the_results": {"notes": ["By their coarse meshes of k-points, the list's energies can be several meV off.", "Spins are parallel out to 2.90 Å, and opposed in all of the V1–V2 pairs at 2.95 Å.", "This is the lowest state found from 11 collinear starts. The list's distances and energies, per V, are from rougher runs with fewer k-points, on the structure relaxed from parallel spins. With the two compared states relaxed and with the full k-points, this state lies 67 meV per V below parallel spins. The list leaves out further states, from −3.4 up.", "The electrons with a U may settle in several states, and this is the lowest that a search found in this cell. The orbitals with a U have less symmetry than the starting structure, and the atoms were free to follow.", "The crystal comes out as a metal with its U, which suits insulators: a U favours moments, and an order of charges or orbitals that would open a gap can be missed."]}}